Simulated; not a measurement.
{"formula": "C11H8ClN3O", "space_group": "P-1", "property": "effective masses", "method": {"name": "r²SCAN+rVV10 without spin–orbit coupling or phonons, as the bare bands' conductivity masses, averaged over each edge's carriers at 300 K", "program": "The DFT code and BoltzTraP2 26.3.1"}, "notes": ["A carrier's mass is the harmonic mean over directions.", "The distance to the next band is the least at one k-point, among the states within 0.1 eV of the edge.", "Values are capped at 50 mₑ. A heavier mass is only rough, and the interpolation's noise can make it far too light.", "Coordinates of k are in the reciprocal axes of the conventional cell.", "The remaining notes are on the crystal's structure and ground state.", "In a crystal of molecules, the gap in r²SCAN+rVV10 was typically 35 to 45% narrower than by G₀W₀ in our tests."], "values": {"electron_mass_mₑ": 5.4, "electron_masses_by_direction_mₑ": {"at 11° from the normal to the ab plane": 2.4, "at 8° from [110]": 8.1, "at 15° from [1−10]": "over 50"}, "electron_density_of_states_mass_mₑ": 8.0, "effective_density_of_conduction_states_at_300_K_per_cm3": 5.7e+20, "conduction_bottom_at": "zone-boundary point k = (0, 0.5, −0.5)", "distance_to_the_next_conduction_band_eV": 0.08, "hole_mass_mₑ": 4.4, "hole_masses_by_direction_mₑ": {"at 9° from c": 2.1, "at 2° from b": 5.5, "at 2° from the normal to the bc plane": 32}, "hole_density_of_states_mass_mₑ": 5.2, "effective_density_of_valence_states_at_300_K_per_cm3": 3e+20, "valence_top_at": "zone-boundary point k = (0, 0.5, 0)", "distance_to_the_next_valence_band_eV": 0.21}, "structure": {"cell": {"a": 5.811, "b": 7.067, "c": 12.967, "alpha": 99.9, "beta": 97.62, "gamma": 110.93}, "sites": [["C", "2i", 0.0273, 0.2097, 0.4526], ["C", "2i", 0.0436, 0.4751, 0.7322], ["C", "2i", 0.05, 1.0013, 0.7587], ["C", "2i", 0.0787, 0.6456, 0.3807], ["C", "2i", 0.1074, 0.4803, 0.2002], ["C", "2i", 0.1941, 0.1147, 0.2999], ["C", "2i", 0.2177, 0.9089, 0.6067], ["C", "2i", 0.2321, 0.2195, 0.405], ["C", "2i", 0.2363, 0.6866, 0.9347], ["C", "2i", 0.2551, 0.0144, 0.7123], ["C", "2i", 0.3881, 0.6436, 0.8672], ["H", "2i", 0.2652, 0.3738, 0.5993], ["H", "2i", 0.3082, 0.5301, 0.2304], ["H", "2i", 0.3172, 0.7724, 0.0174], ["H", "2i", 0.3538, 0.125, 0.2636], ["H", "2i", 0.3775, 0.9243, 0.5701], ["H", "2i", 0.4221, 0.3071, 0.4515], ["H", "2i", 0.4448, 0.1096, 0.7574], ["H", "2i", 0.41, 0.3054, 0.1039], ["O", "2i", 0.3069, 0.7016, 0.4128], ["N", "2i", 0.0115, 0.3746, 0.0987], ["N", "2i", 0.0824, 0.3177, 0.5598], ["N", "2i", 0.2919, 0.5375, 0.7656], ["Cl", "2i", 0.0933, 0.132, 0.8905]], "relaxed_in": "r²SCAN+rVV10", "starting_structure": "a measured one from the Crystallography Open Database"}, "ground_state": {"method": "r²SCAN+rVV10", "program": "dft", "energy_above_hull_meV_per_atom": 284, "magnetic_order": "none"}, "notes_on_the_results": {"notes": ["Electrons, whose edge lies at the zone-boundary point k = (0, 0.5, −0.5): 2.40 mₑ at 11° from the normal to the ab plane, 8.09 at 8° from [110] and 55 at 15° from [1−10], with a harmonic mean of 5.37. Their density-of-states mass, with all bands and valleys, is 8.02 mₑ. At the edge's own wavevector, the next band lies 0.29 eV higher. Among the states within 0.1 eV of the edge, that vertical distance falls to about 0.08 eV."], "on_the_method": {"known_error": "We have no test on crystals of molecules or on bands as narrow as its electrons' and holes', whose masses depend strongly on the functional, and whose real carriers often hop as small polarons."}}, "run_times": {"this_property": ["r²SCAN+rVV10 single point with band energies, 5 runs (48 atoms, 24 k-points): from 12 s (bands at 64 k-points) to 60 s (bands at 320 k-points) on 16 vCPUs, summing to 2.5 min.", "BoltzTraP2, band interpolation and Boltzmann transport (48 atoms, 4 bands, 590 irreducible k-points): 5 s on 4 vCPUs (Intel Xeon).", "Together these used 41 vCPU-minutes."]}}